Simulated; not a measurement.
{"formula": "Y2Al3Sn4", "space_group": "Cmce", "property": "Mössbauer parameters", "of": {"nucleus": "119Sn"}, "method": {"name": "r²SCAN", "program": "dft", "known_error": "In our tests its isomer shifts missed 27 measured ones by 0.12 mm/s on average, and its splittings were typically a quarter off, and too large for tin(II)."}, "notes": ["The parameters are for atoms at rest. Velocities are for the γ ray of 23.87 keV. The splitting has the sign of eQVzz, for the excited level's tabulated quadrupole moment Q of −132 mb (Stone, IAEA, INDC(NDS)-0833, 2021). A site's number counts its element's sites in the structure's order.", "The isomer shift is against CaSnO₃ or SnO₂, from the density at the nucleus by a straight line that is fitted to the measured shifts of 27 sites. How well it ranks similar crystals hasn't been tested.", "Spin–orbit coupling is left out, which can move the gradients at and beside Sn. In our tests it moved some heavy elements' by next to nothing, and Bi's in Bi₂Se₃ by over half."], "structure": {"cell": {"a": 6.344, "b": 15.449, "c": 8.605}, "sites": [["Y", "8f", 0, 0.1181, 0.4237], ["Al", "4a", 0, 0, 0], ["Al", "8e", 0.25, 0.2802, 0.25], ["Sn", "8e", 0.25, 0.4566, 0.25], ["Sn", "8f", 0, 0.1836, 0.0513]], "relaxed_in": "r²SCAN", "starting_structure": "a guess, made by putting other elements into a known structure and scaling its cell"}, "values": {"sites": {"Sn1": {"isomer_shift_mm_per_s": 2.03, "quadrupole_splitting_mm_per_s": -1.1, "Vzz_1e21_V_per_m2": 13.2, "asymmetry": 0.01, "Vzz_axis": "at 90° to its shortest bond (to Al)"}, "Sn2": {"isomer_shift_mm_per_s": 2.02, "quadrupole_splitting_mm_per_s": -1.01, "Vzz_1e21_V_per_m2": 11.8, "asymmetry": 0.46, "Vzz_axis": "at 39° to its shortest bond (to Al)"}}, "mean_isomer_shift_mm_per_s": 2.03}, "ground_state": {"method": "r²SCAN", "program": "dft", "energy_above_hull_meV_per_atom": 127, "magnetic_order": "none"}, "notes_on_the_results": {"notes": ["By Löwdin's projections, Sn1's valence shell holds 1.34 s and 2.86 p electrons, of which the p orbital along the axis of Vzz holds 0.84 electrons, and the two across it 1.01 each on average; Sn2's valence shell holds 1.34 s and 2.86 p electrons, of which the p orbital along the axis of Vzz holds 0.84 electrons, and the two across it 1.01 each on average. These counts move charge from anions to cations, so they compare only between sites with like neighbours, and to about 0.03 electron. In our tests an imbalance of under 0.2 electron followed the gradient poorly. In a few test crystals an s electron was worth about +3.6 mm/s of shift, and a p electron −0.4."]}, "run_times": {"this_property": ["r²SCAN single point with electric field gradients, 2 runs (18 atoms): 12 s (240 k-points) and 21 s (480 k-points) on 16 vCPUs (AMD EPYC).", "r²SCAN single point (18 atoms, 240 k-points): 22 s on 16 vCPUs (AMD EPYC).", "Together these used 15 vCPU-minutes."]}}